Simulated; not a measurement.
{"formula": "BeO", "space_group": "P6_3mc", "property": "point defect", "of": {"defect": "Li on Be's site"}, "method": {"name": "r²SCAN supercell at one k-point, searched from several starting structures in PBEsol, corrected for its size, and set against HSE06's band edges, with the energies of the states that are stable or nearly so from a larger supercell of 224 atoms", "program": "VASP 6.6.1, with our DFT code for the band edges and the permittivity, and pydefect 0.10.1 for the correction", "known_error": "Twenty-four acceptors' levels were 0.26 eV from measured ones on average, and mostly too deep, and localised holes were up to 0.8 eV too deep; formation energies were 0.5 eV off for Schottky and Frenkel pairs, nearly all in halides, and a like calculation of neutral oxygen vacancies was 0.8 eV off; those tests had no larger supercell, with which 21 acceptors' error fell from 0.22 to 0.16 eV."}, "notes": ["Charges from +1 to −1 were calculated, in a supercell of 104 atoms whose images lie 9.7 Å apart. There, at one mean-value k-point, away from Γ, VASP relaxed nine defect structures with PBEsol, and then, with r²SCAN, the best at each charge that the defect held. A relaxation stops, often at its first step in the second functional, once it is predicted to gain under 4 meV more in the first or 8 meV in the second, and that gain is counted. One that runs out of steps may have up to 50 meV left. The size correction (after Kumagai and Oba) uses a static permittivity of 6.7 to 7.5 by axis.", "The remaining notes are on the crystal's structure and ground state.", "The gap in r²SCAN is typically 20 to 30% too narrow, by our tests."], "caution": "Some of these results are doubtful; see the notes after them.", "structure": {"cell": {"a": 2.691, "c": 4.37}, "sites": [["Be", "2b", "1/3", "2/3", 0], ["O", "2b", "1/3", "2/3", 0.3777]], "relaxed_in": "r²SCAN", "starting_structure": "a measured one from the Crystallography Open Database"}, "values": {"host_band_gap_eV": 9.57, "stable_charges": [0, -1], "further_charges_may_be_stable": true, "transition_levels": [{"charges": "0/-1", "above_valence_band_eV": 1.85, "below_conduction_band_eV": 7.72, "kind": "hole localised at the defect"}], "formation_energy_with_fermi_level_at_valence_band_top_eV": {"0": 1.7, "-1": 3.56}, "formation_energy_with_fermi_level_in_mid_gap_eV": -1.23, "growth_for_these_energies": {"favours_the_defect": "most", "chemical_potentials_from_elements_at_0_K_eV": {"Li": -2.45, "Be": -4.86}, "in_equilibrium_with": ["O₂ gas at 1000 K and 1 bar", "solid Li₂BeO₂ from our own calculations"]}, "unpaired_electrons": {"0": 1, "-1": 0}, "capture_of_a_carrier": {"charge_before": 0, "captures": "electron", "zero_phonon_line_eV": 7.72, "relaxation_energy_eV": 1.35, "mean_phonon_energy_meV": 107, "huang_rhys_factor": 12.6, "classical_barrier_to_nonradiative_capture_eV": 7.54, "emission_peak_if_radiative_eV": 6.37, "emission_width_at_300_K_eV": 0.91}}, "ground_state": {"method": "r²SCAN", "program": "our DFT code", "energy_above_hull_meV_per_atom": 0, "magnetic_order": "none"}, "notes_on_the_results": {"notes": ["Aligned by the mean electrostatic potential, HSE06's valence-band top lies 0.88 eV below r²SCAN's, and its conduction-band bottom 0.12 eV above r²SCAN's, whose gap is 8.58 eV with the supercell's settings. Unless it is said below, a deep level stays put while those edges move, so its depth changes by that edge's shift.", "With r²SCAN, VASP also relaxed the states that are stable or nearly so in a larger supercell, of 224 atoms whose images lie 12.5 Å apart, and corrected them likewise. That changed their energies by +0.03 eV at 0 with the hole trapped and −0.04 eV at −1. The results include those changes, while the structures, the relaxation that follows a capture and any other state's energy are the first cell's. Counting from the valence-band top, the first cell alone gave (0/−1) at 1.93 eV.", "At the level (0/−1) the hole is localised on a single O (one with 3 Be and 1 Li neighbours). Its energy is taken from the orbital that it empties, in the distorted cell with that orbital filled, since r²SCAN would spread it out, and moves with the valence-band top from r²SCAN to HSE06. It isn't known whether the defect can turn positive, since no starting structure put a second hole into the first one's distortion.", "At a charge of −1, it has 4 O at 1.81 Å, where Be had 4 O at 1.64 Å. At a charge of 0 the defect has the localised hole. 74% of its orbital is on one O, with 6% on another O nearby. The first O's 3 bonds to Be, of 1.58 Å, lengthen by 0.11 Å, and its bond to Li, of 1.81 Å, lengthens by 0.17 Å.", "At a charge of 0 the defect can capture an electron from the conduction-band bottom, which frees 7.72 eV. The atoms then move, by 0.9 amu^½ Å in mass-weighted distance, and give 1.35 eV to phonons, so the emission peaks at 6.37 eV. Of that relaxation, 0.41 eV is the correction for the cell's size, mostly for the ions' polarisation beyond it. The motion and its forces are only those within the cell. By the forces that set off that motion, the phonons' mean energy is 107 meV, and so the Huang–Rhys factor is 13. That makes the band 0.89 eV wide at half its height in the cold, and 0.91 eV at 300 K. The two states' parabolas cross 7.5 eV up, which is the classical barrier to capture without light. Any error in HSE06's gap passes into these energies. Stiff modes rule the phonons' mean energy, so the Huang–Rhys factor is a lower bound. In our tests in GaN, this method's emission peaks were 0.15 to 0.9 eV too low.", "These further numbers aren't settled. A state at a charge of +1 isn't counted, since this method can't put a further, loosely held hole on the same footing as the trapped first one. If it is counted, then by r²SCAN's own states, at +1, 0 and −1, without the trapped one, (+1/0) lies 0.64 eV above the valence-band top.", "By this method a hole also traps itself in the perfect crystal, by 0.62 eV, so no more than the rest of its depth binds it to the defect.", "O₂ is taken as no richer than at 1000 K and 1 bar, and all else is at 0 K. With the Fermi level less than 6.02 eV below the conduction-band bottom its energy is below zero, so it would form until it had pushed the Fermi level back.", "Only the nearest neighbours are listed, so longer bonds may be left out. HSE06 often makes so wide a gap too narrow, by a few tenths of an eV or, in the widest, by over 2 eV, so levels may lie further from one edge or both than is given, and one just inside the true gap may be missed. The edges' error also passes into the formation energies of charged states, and of those with a shallow or localised carrier."]}, "run_times": {"this_property": ["Our DFT code, r²SCAN single point (4 atoms, 486 k-points): 7 s on 4 vCPUs (Intel Xeon Platinum 8259CL).", "Our DFT code, HSE06 single point (4 atoms, 245 k-points): 2 s on 16 vCPUs (AMD EPYC).", "Our DFT code, r²SCAN single point with band energies (4 atoms, 847 k-points, bands at 4 k-points): 4 s on 4 vCPUs (AMD EPYC).", "Our DFT code, r²SCAN DFPT Γ-point phonons, permittivity and Born charges with their ground state (4 atoms, 486 k-points, 486-point k-mesh for the density and further k-points of its own for the field's response): 9 s on 4 vCPUs (AMD EPYC).", "pydefect, finite-size charge corrections, 16 runs: 2 to 4 s each on 4 vCPUs (AMD EPYC), summing to 44 s.", "Its runs, timed or not, include those on the perfect crystal, and any on an element, but not those behind its hull of competing phases."]}}